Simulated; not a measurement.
{"formula": "La2Ir9B6", "space_group": "P6/mmm", "property": "Bader charges", "method": {"name": "r²SCAN, with Bader's analysis of the density", "program": "our DFT code", "known_error": "In our tests on over 100 crystals, our DFT code's and VASP's mean charges of an element differed by 0.01 e in the median, and by about 0.3 e at most, in perchlorates, where our DFT code's match a calculation with all the electrons."}, "notes": ["Sites are numbered by element in the order of the structure's list, and are given only where an element's atoms differ by 0.05 e or more.", "A Bader charge is not an oxidation state: in a salt it's usually smaller, and in an alloy it also counts how the atoms share the space.", "Our own script averages the atoms' charges, and gives any maximum of the density on a bond between two like atoms of a non-metal or metalloid to those atoms.", "Electrons between the atoms, as in an electride, count as an atom's unless the density has a maximum there.", "The values leave out spin–orbit coupling."], "values": {"mean_charges_e": {"La": 1.7, "Ir": -0.43, "B": 0.08}, "charges_of_unlike_sites_e": {"Ir1": -0.5, "Ir2": -0.4, "B1": 0.12, "B2": 0.06}, "mean_basin_volumes_Å3": {"La": 19.4, "Ir": 18.0, "B": 6.7}}, "structure": {"cell": {"a": 5.692, "c": 8.584}, "sites": [["La", "2e", 0, 0, 0.2054], ["Ir", "3f", 0.5, 0, 0], ["Ir", "6i", 0.5, 0, 0.3372], ["B", "2d", "1/3", "2/3", 0.5], ["B", "4h", "1/3", "2/3", 0.1672]], "relaxed_in": "r²SCAN", "starting_structure": "a calculated one from the Alexandria database"}, "ground_state": {"method": "r²SCAN", "program": "our DFT code", "energy_above_hull_meV_per_atom": 0, "magnetic_order": "none"}, "run_times": {"this_property": ["Our DFT code, r²SCAN single point with Bader charges (17 atoms, 486 k-points): 70 s on 4 vCPUs (AMD EPYC)."]}}